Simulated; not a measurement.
{"formula": "LaMgRuIn3", "space_group": "Pmma", "property": "Mössbauer parameters", "of": {"nucleus": "99Ru"}, "method": {"name": "r²SCAN", "program": "dft", "known_error": "In our tests its isomer shifts missed 11 measured ones by 0.06 mm/s on average, of a range of 1.9."}, "notes": ["The parameters are for atoms at rest. Velocities are for the γ ray of 89.4 keV. The coupling is eQVzz, for the excited level's tabulated quadrupole moment Q of +231 mb (Stone, IAEA, INDC(NDS)-0833, 2021).", "The isomer shift is against Ru metal, from the density at the nucleus by a straight line that is fitted to the measured shifts of 11 sites. Four of those are complex ions, which we calculated in salts of our own choice. We haven't compared this nucleus's calculated couplings with measured ones.", "Spin–orbit coupling is left out, which can move the gradients at and beside In. In our tests it moved some heavy elements' by next to nothing, and Bi's in Bi₂Se₃ by over half."], "values": {"sites": {"Ru": {"isomer_shift_mm_per_s": -0.52, "quadrupole_coupling_mm_per_s": 0.89, "Vzz_1e21_V_per_m2": 11.5, "asymmetry": 0.12, "Vzz_axis": "along c (towards a neighbouring La)"}}}, "structure": {"cell": {"a": 8.561, "b": 4.449, "c": 7.208}, "sites": [["La", "2e", 0.25, 0, 0.4138], ["Mg", "2a", 0, 0, 0], ["Ru", "2e", 0.25, 0, 0.775], ["In", "2f", 0.25, 0.5, 0.0474], ["In", "4j", 0.0516, 0.5, 0.7022]], "relaxed_in": "r²SCAN", "starting_structure": "a guess, made by putting other elements into another crystal's structure, and relaxing or resizing it with learned potentials"}, "ground_state": {"method": "r²SCAN", "program": "dft", "energy_above_hull_meV_per_atom": 0, "magnetic_order": "none"}, "notes_on_the_results": {"notes": ["By Löwdin's projections, Ru's d orbitals hold 7.70 electrons, and dxy + dx²−y² − (dxz + dyz)/2 − dz² is +0.01, with z along the axis of Vzz. These counts move charge from anions to cations, so they compare only between sites with like neighbours, and to about 0.03 electron. A positive imbalance makes Vzz more positive, but uneven p orbitals, which aren't counted, often outweigh it."]}, "run_times": {"this_property": ["r²SCAN single point with electric field gradients, 2 runs (12 atoms): 13 s (320 k-points) and 20 s (720 k-points) on 16 vCPUs (AMD EPYC).", "r²SCAN single point (12 atoms, 320 k-points): 18 s on 16 vCPUs (AMD EPYC).", "Together these used 14 vCPU-minutes."]}}